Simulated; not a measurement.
{"material": "amorphous SiO₂/largely crystalline HfO₂ with an oxide layer of 75% B and 25% Li", "family": "dipole layers between amorphous silica and largely crystalline hafnia", "design": {"dopant": "Li", "codopant": "B", "share": 75}, "added_cations_1e14_per_cm2": {"B": 5.44, "Li": 1.81}, "method": "Learned potentials made this structure. NEP89 quenched the two films, and PET-MAD relaxed them, and then, with every mass set to 25 u, melted the middle of the stack at 5000 K, held it at 3200 K for 4.5 ps, cooled it to 1400 K in 9 ps and then to 100 K, and relaxed it. r²SCAN at 500 eV (PAW, Γ point, dipole correction) then relaxed it for up to 12 steps, towards 0.12 eV/Å. Atoms tagged 0 stayed where the potentials put them, and those tagged 2 moved as one body. The undoped stacks' and crystalline oxides' values were calculated beforehand in the DFT code, with the same PAW files. A threshold shift is the vacuum step of a blank, which is the same stack with a layer of HfO₂, less this stack's.", "check_against_measurements": "This method missed its check: for six elements, differences between mean shifts were 0.32 V off, where 0.25 was allowed and predicting no change gives 0.44. That supports a large change's direction, and not its size. The other quantities are unchecked. No measured shift was compared for B. No measured shift was compared for Li.", "limits": "There is no silicon channel, gate metal or fixed charge, and the layer was put at the interface by hand. The potentials have no explicit long-range electrostatics. PET-MAD's energies favour large dipoles more than r²SCAN's do, so it probably exaggerates differences between layers. The slab's free faces can set its gap. The melt's height is fixed by an assumed volume for each oxide, which the added thickness mostly repeats.", "note": "This is one small glass. Its step scatters from glass to glass by 0.6 to 1.2 V, depending on the layer, so only the mean of many is a prediction. A state's shares are as the DFT code divides it among the atoms, and another division would give other shares.", "zero_of_the_shifts": "The blank only adds HfO₂ to HfO₂, which should shift nothing, yet its vacuum step lies 0.26 ± 0.05 V from that of the stack with no layer, for an unknown cause. So the zero of these shifts is unsure by about that much, and those from the blank were mostly more negative than the measured ones.", "threshold_shift_of_all_cells_V": {"mean": -0.619, "standard_error": 0.096, "cells": 128, "mean_from_the_stack_with_no_layer": -0.355}, "r2SCAN": {"vacuum_step_hafnia_less_silica_eV": -0.367, "slab_gap_eV": 4.457, "highest_filled_state_shares": {"Si": 0.0, "O": 0.95, "Hf": 0.04, "Li": 0.0, "B": 0.0}, "lowest_empty_state_shares": {"Si": 0.05, "O": 0.51, "Hf": 0.42, "Li": 0.01, "B": 0.01}, "threshold_shift_V": -1.025, "largest_force_left_eV_per_angstrom": 0.09, "dopants": {"B": {"effective_coordination_number": 3.1, "oxygen_bond_angstrom": 1.387, "share_of_its_oxygens_on_Si": 0.18, "share_of_its_oxygens_on_Hf": 0.71}, "Li": {"effective_coordination_number": 2.3, "oxygen_bond_angstrom": 1.956, "share_of_its_oxygens_on_Si": 0.0, "share_of_its_oxygens_on_Hf": 1.0}}, "Si_O_Si_bridges": 46, "oxygens_on_one_Si": 4, "O_O_bonds": 0}, "structure_from_the_learned_potentials": {"cell_angstrom": [10.5, 10.5, 28.0], "elements": "Si O O O O O O O O O Si Si O Si O O O O O Si O O Si Si Si O O Si O O O O O Si Si Si Si O O O Si O Si O O Si O Si O O O O O O O Si Si O O Si O Si Si O O Si O O O O O Si Hf Hf O Hf Hf O O O Hf O Hf O O O O O O O O O O O Hf Hf O O O O O O O O O O O Hf O O O Hf O Hf Hf O Hf O O Hf O Hf Hf O O Hf O O Hf O O Hf Hf O Hf O O O Hf O Hf O O Hf O Li O B O O O O B Li B B O O B O B O", "tags": "010010000000111110100001100110100011110101010110101010110010011000011110111212122212222222211122112221121221121212111212122211122111212111121221111111111111111111", "positions_angstrom": [[1.001, 0.464, 6.085], [0.695, 9.169, 9.838], [0.733, 9.462, 5.458], [10.414, 1.648, 5.744], [2.796, 7.637, 10.336], [9.079, 9.995, 8.422], [3.467, 5.588, 7.297], [7.79, 6.24, 5.097], [2.524, 7.428, 5.472], [0.857, 7.606, 7.41], [3.625, 1.691, 6.549], [9.263, 5.832, 5.68], [9.107, 2.045, 12.119], [3.889, 8.656, 10.986], [6.295, 1.973, 12.211], [7.548, 4.116, 12.014], [7.582, 6.672, 11.423], [1.061, 4.887, 7.647], [0.701, 0.503, 12.383], [0.24, 6.236, 8.04], [2.949, 3.075, 7.036], [9.174, 3.035, 7.777], [0.988, 7.881, 5.808], [8.337, 5.268, 11.177], [2.407, 3.873, 11.119], [4.939, 6.402, 5.149], [7.831, 2.153, 5.719], [0.077, 1.649, 11.458], [0.386, 6.544, 9.616], [4.55, 7.909, 7.229], [4.769, 1.59, 10.13], [6.599, 3.22, 7.777], [0.977, 0.293, 7.691], [2.572, 4.368, 7.91], [7.656, 2.562, 11.565], [0.063, 10.367, 8.962], [0.619, 5.967, 12.546], [7.38, 9.006, 10.278], [10.41, 6.859, 5.087], [5.245, 8.06, 11.702], [3.802, 6.824, 6.264], [7.68, 2.333, 9.969], [9.294, 2.764, 6.153], [8.254, 4.774, 9.601], [5.089, 1.95, 5.881], [6.531, 7.698, 10.774], [2.7, 4.14, 9.526], [7.906, 3.385, 8.754], [1.156, 2.849, 11.335], [3.947, 0.714, 7.782], [4.097, 0.912, 12.731], [9.305, 6.053, 7.304], [10.374, 1.119, 9.959], [6.349, 5.993, 7.259], [1.944, 5.172, 11.982], [4.73, 1.965, 11.703], [7.565, 9.588, 8.753], [6.233, 4.165, 5.322], [0.729, 7.483, 11.966], [6.339, 5.727, 5.652], [6.504, 0.295, 8.527], [4.936, 0.426, 9.022], [1.167, 7.747, 10.43], [2.498, 0.951, 5.637], [7.126, 8.416, 7.734], [6.422, 2.822, 6.19], [9.533, 4.225, 5.428], [9.789, 5.296, 11.877], [5.783, 7.005, 9.515], [3.804, 3.305, 11.762], [4.439, 9.578, 9.765], [5.906, 7.376, 7.964], [1.785, 8.419, 18.68], [9.008, 8.171, 18.803], [8.79, 2.758, 17.499], [8.845, 7.015, 22.484], [4.338, 5.57, 17.497], [1.842, 8.269, 20.9], [5.701, 4.083, 17.151], [1.845, 0.294, 21.094], [3.594, 9.681, 21.383], [5.344, 8.269, 20.902], [7.748, 4.43, 17.478], [0.098, 5.865, 22.907], [3.594, 3.058, 22.855], [8.845, 5.542, 21.098], [0.094, 8.305, 22.856], [5.343, 3.019, 20.898], [7.09, 3.057, 22.854], [7.094, 8.308, 22.859], [3.596, 0.618, 22.908], [0.315, 4.606, 18.877], [9.005, 0.421, 17.206], [7.239, 9.255, 19.202], [3.595, 4.43, 21.383], [0.094, 9.68, 21.386], [6.346, 1.437, 17.939], [6.944, 4.119, 19.33], [0.095, 3.057, 22.852], [7.094, 0.618, 22.913], [1.845, 3.02, 20.898], [5.638, 6.9, 18.129], [0.244, 7.017, 18.966], [3.595, 5.867, 22.91], [9.413, 8.242, 14.291], [8.844, 8.269, 20.902], [5.346, 0.294, 21.094], [9.041, 9.835, 15.398], [6.948, 9.574, 15.142], [5.343, 5.544, 21.095], [7.862, 1.605, 15.547], [7.094, 9.68, 21.388], [0.011, 0.427, 14.656], [1.846, 7.014, 22.482], [5.346, 2.848, 18.829], [8.324, 4.824, 15.573], [5.371, 8.715, 18.718], [8.844, 0.293, 21.099], [3.747, 4.396, 19.16], [5.345, 1.765, 22.482], [4.255, 1.442, 15.703], [8.844, 1.766, 22.483], [5.344, 7.015, 22.484], [7.093, 5.868, 22.908], [3.529, 9.316, 19.32], [1.941, 6.115, 15.759], [2.715, 6.947, 17.618], [0.095, 0.618, 22.909], [1.846, 1.767, 22.481], [1.35, 1.972, 17.26], [7.1, 7.185, 15.371], [1.945, 3.406, 18.417], [7.093, 4.431, 21.383], [1.808, 9.588, 17.137], [0.096, 4.431, 21.382], [2.726, 7.664, 14.72], [9.153, 8.346, 16.814], [2.566, 4.454, 16.796], [2.867, 0.731, 16.979], [1.847, 5.545, 21.092], [9.101, 6.706, 15.482], [3.59, 8.308, 22.853], [8.844, 3.019, 20.9], [5.952, 0.68, 16.16], [0.52, 5.888, 14.179], [9.37, 0.926, 19.001], [10.461, 9.519, 19.264], [0.966, 0.328, 13.729], [5.05, 8.256, 14.708], [8.803, 6.033, 18.177], [3.54, 1.86, 18.554], [0.206, 6.015, 16.785], [4.03, 7.381, 14.947], [8.303, 3.285, 14.561], [10.351, 5.835, 18.236], [3.16, 10.465, 12.982], [4.191, 6.105, 15.522], [2.29, 0.117, 14.049], [8.563, 1.633, 16.776], [4.906, 9.782, 17.118], [6.382, 8.261, 15.074], [3.055, 9.4, 12.149]]}, "structure_after_r2SCAN": {"cell_angstrom": [10.5, 10.5, 28.0], "elements": "Si O O O O O O O O O Si Si O Si O O O O O Si O O Si Si Si O O Si O O O O O Si Si Si Si O O O Si O Si O O Si O Si O O O O O O O Si Si O O Si O Si Si O O Si O O O O O Si Hf Hf O Hf Hf O O O Hf O Hf O O O O O O O O O O O Hf Hf O O O O O O O O O O O Hf O O O Hf O Hf Hf O Hf O O Hf O Hf Hf O O Hf O O Hf O O Hf Hf O Hf O O O Hf O Hf O O Hf O Li O B O O O O B Li B B O O B O B O", "tags": "010010000000111110100001100110100011110101010110101010110010011000011110111212122212222222211122112221121221121212111212122211122111212111121221111111111111111111", "positions_angstrom": [[1.001, 0.464, 6.085], [0.706, 9.19, 9.831], [0.733, 9.462, 5.458], [10.414, 1.648, 5.744], [2.8, 7.64, 10.286], [9.079, 9.995, 8.422], [3.467, 5.588, 7.297], [7.79, 6.24, 5.097], [2.524, 7.428, 5.472], [0.857, 7.606, 7.41], [3.625, 1.691, 6.549], [9.263, 5.832, 5.68], [9.142, 2.039, 12.111], [3.888, 8.648, 10.96], [6.32, 1.952, 12.183], [7.567, 4.102, 11.988], [7.567, 6.659, 11.421], [1.061, 4.887, 7.647], [0.778, 0.504, 12.321], [0.24, 6.236, 8.04], [2.949, 3.075, 7.036], [9.174, 3.035, 7.777], [0.988, 7.881, 5.808], [8.323, 5.265, 11.145], [2.434, 3.874, 11.105], [4.939, 6.402, 5.149], [7.831, 2.153, 5.719], [0.112, 1.656, 11.437], [0.38, 6.563, 9.603], [4.55, 7.909, 7.229], [4.776, 1.612, 10.107], [6.599, 3.22, 7.777], [0.977, 0.293, 7.691], [2.572, 4.368, 7.91], [7.686, 2.548, 11.556], [0.06, 10.377, 8.959], [0.614, 5.964, 12.461], [7.38, 9.001, 10.273], [10.41, 6.859, 5.087], [5.236, 8.056, 11.681], [3.802, 6.824, 6.264], [7.715, 2.322, 9.961], [9.294, 2.764, 6.153], [8.213, 4.788, 9.57], [5.089, 1.95, 5.881], [6.528, 7.696, 10.772], [2.727, 4.13, 9.514], [7.906, 3.385, 8.754], [1.178, 2.861, 11.318], [3.947, 0.714, 7.782], [4.123, 0.88, 12.667], [9.305, 6.053, 7.304], [10.382, 1.141, 9.937], [6.349, 5.993, 7.259], [1.964, 5.19, 11.926], [4.754, 1.969, 11.685], [7.565, 9.588, 8.753], [6.233, 4.165, 5.322], [0.732, 7.493, 11.931], [6.339, 5.727, 5.652], [6.504, 0.295, 8.527], [4.939, 0.431, 9.02], [1.175, 7.763, 10.405], [2.498, 0.951, 5.637], [7.126, 8.416, 7.734], [6.422, 2.822, 6.19], [9.533, 4.225, 5.428], [9.805, 5.288, 11.759], [5.787, 7.001, 9.51], [3.826, 3.309, 11.762], [4.447, 9.581, 9.754], [5.906, 7.376, 7.964], [1.829, 8.302, 18.471], [9.05, 8.023, 18.601], [8.87, 2.627, 17.251], [8.896, 6.868, 22.267], [4.387, 5.441, 17.282], [1.892, 8.122, 20.683], [5.753, 3.97, 16.948], [1.895, 0.148, 20.877], [3.644, 9.534, 21.166], [5.394, 8.122, 20.685], [7.804, 4.278, 17.292], [0.148, 5.718, 22.69], [3.644, 2.911, 22.638], [8.895, 5.396, 20.881], [0.145, 8.158, 22.639], [5.393, 2.872, 20.681], [7.141, 2.91, 22.637], [7.144, 8.161, 22.642], [3.646, 0.471, 22.691], [0.352, 4.467, 18.667], [8.954, 0.264, 17.018], [7.288, 9.121, 18.981], [3.645, 4.283, 21.166], [0.145, 9.533, 21.169], [6.404, 1.343, 17.738], [6.99, 3.97, 19.117], [0.145, 2.91, 22.636], [7.144, 0.471, 22.696], [1.895, 2.873, 20.681], [5.634, 6.794, 17.944], [0.288, 6.88, 18.76], [3.645, 5.72, 22.694], [9.32, 8.09, 14.071], [8.894, 8.123, 20.685], [5.397, 0.147, 20.877], [9.019, 9.674, 15.203], [6.939, 9.448, 14.941], [5.394, 5.397, 20.878], [7.903, 1.478, 15.327], [7.144, 9.533, 21.171], [0.018, 0.289, 14.553], [1.896, 6.868, 22.265], [5.372, 2.725, 18.619], [8.334, 4.7, 15.374], [5.411, 8.611, 18.512], [8.894, 0.146, 20.882], [3.782, 4.263, 18.937], [5.395, 1.618, 22.265], [4.344, 1.374, 15.462], [8.894, 1.619, 22.266], [5.394, 6.868, 22.267], [7.143, 5.722, 22.691], [3.572, 9.171, 19.113], [1.974, 5.97, 15.602], [2.731, 6.821, 17.392], [0.145, 0.471, 22.692], [1.896, 1.62, 22.264], [1.378, 1.867, 16.98], [7.094, 7.077, 15.288], [1.982, 3.253, 18.193], [7.143, 4.284, 21.166], [1.884, 9.475, 16.932], [0.146, 4.284, 21.166], [2.741, 7.476, 14.462], [9.254, 8.225, 16.608], [2.614, 4.31, 16.584], [2.891, 0.636, 16.665], [1.897, 5.398, 20.875], [9.11, 6.57, 15.318], [3.641, 8.162, 22.636], [8.894, 2.872, 20.683], [5.999, 0.58, 15.96], [0.47, 5.811, 14.069], [9.363, 0.714, 18.803], [10.503, 9.38, 19.039], [0.997, 0.267, 13.666], [5.053, 8.123, 14.523], [8.826, 5.913, 17.959], [3.565, 1.737, 18.272], [0.234, 5.863, 16.6], [4.046, 7.223, 14.724], [8.412, 3.139, 14.428], [10.398, 5.698, 18.037], [3.186, 10.449, 12.943], [4.224, 5.963, 15.314], [2.326, 0.098, 14.028], [8.591, 1.492, 16.566], [4.941, 9.696, 16.911], [6.377, 8.136, 14.921], [3.044, 9.39, 12.112]]}, "run_times": ["melt and quench of 2 cells with the learned potential PET-MAD, 64 runs (162 atoms): 2,270 to 5,914 s each on 4 vCPUs (AMD EPYC, Intel Xeon).", "r²SCAN relaxation, 128 runs (162 atoms): 100 to 643 s each on 16 vCPUs (AMD EPYC, Intel Xeon).", "HSE06 single point, 4 runs (162 atoms): 391 to 588 s each on 16 vCPUs (AMD EPYC)."]}